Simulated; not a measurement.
{"formula": "PuF5", "space_group": "I4/m", "property": "refractive index and optical absorption", "method": {"name": "r²SCAN+rVV10 by independent particles, moved to HSE06's gap, without excitons, local fields, phonons or spin–orbit coupling", "program": "dft", "known_error": "We have no test on magnets, and in our tests on 54 other crystals with direct gaps over 1.2 eV, it missed the refractive index measured below the gap by 3% on average."}, "notes": ["Spin–orbit coupling, which is left out, splits a partly filled f shell, and may change the gap and this spectrum markedly.", "The onsets share the error of HSE06's gap. We have no test on such magnets, and in our tests on four magnetic dioxides of actinides HSE06 missed the measured gap by 0.3 eV on average.", "The remaining notes are on the crystal's structure and ground state.", "A partly filled 5f shell has several states in r²SCAN, and a calculation can end in one that is up to 0.1 eV per atom above the lowest, with another gap and another ranking of the magnetic orders.", "r²SCAN puts the filled 5f levels of plutonium too high and the empty ones too low, so the real gap may be much wider than r²SCAN's, as it was by 1.5 to 2 eV in our tests of three dioxides.", "r²SCAN+rVV10 can choose the wrong magnetic order, or give one to a crystal that really has none."], "caution": "Some of these results are doubtful; see the notes after them.", "structure": {"cell": {"a": 6.314, "c": 4.419}, "sites": [["Pu", "2a", 0, 0, 0], ["F", "2b", 0, 0, 0.5], ["F", "8h", 0.1104, 0.2974, 0]], "relaxed_in": "r²SCAN+rVV10", "starting_structure": "a calculated one, made by putting other elements into a structure from the Materials Project or the Crystallography Open Database and relaxing it with the learned potential PET-OMat"}, "values": {"refractive_index_at_long_wavelengths": 1.66, "electronic_permittivity": 2.75, "refractive_index_at_589_nm": 1.68, "refractive_index_at_589_nm_by_polarisation": {"across c": 1.74, "along c": 1.56}, "birefringence_at_long_wavelengths": 0.163, "birefringence_at_589_nm": 0.174, "abbe_number": 42, "onset_of_direct_absorption_at_1_per_μm_eV": 3.88, "onset_above_band_gap_eV": 0.2, "onset_of_direct_absorption_at_10_per_μm_eV": 5.69, "direct_absorption_at_589_nm_per_μm": 0, "efficiency_of_an_ideal_solar_cell_0.5_μm_thick_by_direct_absorption_percent": 0.1}, "ground_state": {"method": "r²SCAN+rVV10", "program": "dft", "energy_above_hull_meV_per_atom": 2, "magnetic_order": "antiferromagnetic"}, "notes_on_the_results": {"notes": ["Every transition is moved up by 2.18 eV, which makes the least direct gap 3.68 eV, as in HSE06. That is also its band gap.", "The transition across r²SCAN+rVV10's least direct gap is forbidden or nearly so: its Kane energy 2|p|²/m is under 0.01 eV. No transition at that point up to 3.0 eV higher has a mean Kane energy of 1 eV.", "Some polarisation reaches 1 per μm at 3.87 eV, and each has done so by 4.37 eV. But they don't all reach it at once until 5.64 eV. By axis, it is first reached at 3.88 eV across c and 3.89 eV along c.", "Up to 11 eV, the mean ε₂, smoothed by 0.1 eV, has peaks of 1.4 at 6.5 eV, 4.6 at 8.0 eV, 4.9 at 9.1 eV and 2.7 at 10.4 eV.", "The shift exceeds the gap that it corrects, so the strength of the absorption near the edge is uncertain. Where that absorption is strong, the index is uncertain too, even at long wavelengths. In a magnet one shift for all transitions is crude, and those within an ion's own shell, which colour many such crystals, are missing. Local fields would lower the index and the absorption most for light polarised perpendicular to its chains. With Pu, spin–orbit coupling could lower the edge by anything from almost nothing to about 1.2 eV, and no value from this spectrum is corrected for that. If p, d or f levels of Pu form a band edge, spin–orbit coupling mixes them, which can brighten a weak or forbidden transition, though not one that parity forbids, and can shrink the spread between polarisations. r²SCAN+rVV10 misplaces the f levels of Pu, so the transitions from or to them are unreliable.", "The order of its spins splits polarisations that the given structure makes alike, so the spread of the onsets is unsure, and the birefringence may owe something to that order.", "The remaining notes are on the crystal's structure and ground state.", "The ground state's moments on plutonium are the spins alone, without the orbital moments that spin–orbit coupling brings. The real moments on plutonium, and their order, may be quite different, or they may vanish."]}, "run_times": {"this_property": ["HSE06 single point with band energies, 2 runs (12 atoms, 60 k-points, bands at 7 k-points, spin-polarised): 7.8 to 12 min each on 16 vCPUs (Intel Xeon).", "PBEsol+U single point, 2 runs (12 atoms, 18 k-points, spin-polarised): 7 to 8 s each on 4 vCPUs (Intel Xeon).", "PBEsol+U search for the lowest filling of the orbitals (12 atoms, 18 k-points, spin-polarised, light settings): 26 s on 4 vCPUs (Intel Xeon).", "r²SCAN+rVV10 single point with independent-particle optics, 2 runs (12 atoms, 324 k-points, spin-polarised): 3.2 min (1 k-point for the optics, 42 empty bands) and 8.8 min (62 empty bands, k·p interpolation between the k-points) on 16 vCPUs (Intel Xeon).", "Together these used 8.4 vCPU-hours."]}}